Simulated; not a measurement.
{"formula": "LaMnF7", "space_group": "P2_1/c", "property": "altermagnetism and spin splitting", "method": {"name": "r²SCAN+U (U = 1.7 eV on Mn)", "program": "dft", "known_error": "Its classing of a given order agreed with a second analysis for all 137 antiferromagnets in our tests, so it is as sure as the calculated order and structure."}, "notes": ["These values belong to the calculated collinear order, which may well not be the real one, and another order would have others.", "The remaining notes are on the crystal's structure and ground state.", "In our tests on five chlorides and bromides, the gap in r²SCAN with a U was up to 1.5 eV too narrow. We have tested no fluoride, whose gap may be several eV too narrow.", "r²SCAN+U can choose the wrong magnetic order, or give one to a crystal that really has none."], "caution": "Some of these results are doubtful; see the notes after them.", "structure": {"cell": {"a": 9.113, "b": 5.428, "c": 12.212, "beta": 118.92}, "sites": [["La", "4e", 0.1904, 0.238, 0.2619], ["Mn", "4e", 0.2768, 0.7436, 0.042], ["F", "4e", 0.0407, 0.6297, 0.7237], ["F", "4e", 0.0506, 0.7372, 0.954], ["F", "4e", 0.2673, 0.5616, 0.163], ["F", "4e", 0.2713, 0.0198, 0.1225], ["F", "4e", 0.2888, 0.5728, 0.4234], ["F", "4e", 0.2848, 0.0358, 0.4638], ["F", "4e", 0.4969, 0.2387, 0.3675]], "relaxed_in": "r²SCAN+U (U = 1.7 eV on Mn)", "starting_structure": "a guess, made by putting other elements into another crystal's structure, and relaxing or resizing it with learned potentials"}, "values": {"is_altermagnet": false, "largest_spin_moment_within_a_sphere_μB": 2.49, "best_other_order_less_best_altermagnet_meV_per_magnetic_atom": -0.4}, "ground_state": {"method": "r²SCAN+U", "program": "dft", "energy_above_hull_meV_per_atom": 0, "magnetic_order": "antiferromagnetic", "kind_of_order_is_decided_in_this_method": false}, "notes_on_the_results": {"notes": ["In the calculated order, spins are opposed in all of the Mn–Mn pairs at 5.34 Å and in half at 5.42 Å. The real crystal's pattern can be another.", "It isn't an altermagnet, since an inversion takes one spin's atoms to the other's, which makes the two spins' bands the same at every k-point. Of the orders that were searched, the best altermagnet lies within 0.5 meV per Mn of it, which is too close to rank. That compares the best order of each sort on the structure and k-points of the search's rougher runs, and so leaves out what each gains by relaxing.", "The remaining notes are on the crystal's structure and ground state.", "The magnetic order is undecided, since the lowest states are too close to rank with confidence.", "The gap depends on the order: in r²SCAN+U and on the same k-points, another state, with a net moment of 1.5 μB per formula unit, has a gap that is 0.09 eV narrower."]}}